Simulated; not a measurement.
{"film": "amorphous In–Ga–Zn oxide (In:Ga:Zn = 1:4:1)", "defect": "one H in an oxygen vacancy", "method": "Plane-wave PAW DFT in VASP 6.6.1, with the potentials In_d, Ga_d_GW, Zn, O and H, at 450 eV, in a periodic amorphous cell of about 72 metal atoms, made self-consistent at the one k-point (¼, ¼, ¼). Each run begins with a rough one in PBEsol, which in a charged cell gives a BRMIX warning, as it starts from neutral atoms. Every run is a single point at a structure that r²SCAN relaxed in our DFT code, in a cell that a learned potential had quenched. A defect's structure is a minimum from a search about one site. It needn't be the lowest there, nor its charge the stable one. The cell has one defect for about 100 O, and a uniform background cancels any charge. Its O are matched to the perfect film's by the least movement, which also names any vacant site, and a distance from the defect is from the nearest of that site and its H. r²SCAN and LAK are meta-GGAs, and HSE06 is a screened hybrid. A quadrupole coupling, as NMR sees it, is C_Q = eQV_zz/h, where V_zz is the largest principal value in size of the electric field gradient at the nucleus, with the atoms at rest and no spin. η is that tensor's asymmetry, from 0 to 1, and near 1 the sign of C_Q means little. Q is 2.85783 for ²H, −25.58 for ¹⁷O, 772 for ¹¹⁵In, 107 for ⁷¹Ga and 122 for ⁶⁷Zn, in mb (Pyykkö, Mol. Phys. 116, 1328, 2018), the last good to 8%. The cores are frozen, so their polarisation is left out. The atoms described are any H, any hydroxyl's O, the nearest metal to any H on metal and, where electrons are trapped, the nearby metal or pair of metals whose spheres gain most s electrons in r²SCAN. Beside an H, those must also match the metals that hold the electrons in our DFT code. If that leaves no O or no metal, the most changed one is added, which is that within 4 Å whose 1s level the defect moves most, up or down. In, Ga and Zn count as bonded to O within 2.65, 2.35 and 2.5 Å, and to H within 2.45, 2.2 and 2.25, and H to O within 1.3.", "film's_making": "The film is modelled by 8 cubic, periodic and stoichiometric cells of 174 atoms, with no surface and no hydrogen of their own. A learned potential cooled each from a melt, at 10 K/ps from 1,900 to 700 K, at no pressure. r²SCAN relaxed the cells to zero pressure, though a cube keeps a shear stress of about 1 GPa, and aged them: it put a vacancy (neutral, and +2) or a proton at each O, or a hydride beside each metal atom, relaxed, undid that and relaxed again, and kept any form that was over 0.04 eV lower with no O–O or metal–metal bond. A wider search can still find lower ones. A sputtered or ALD film isn't made so, and its structure may differ.", "known_errors": "Against PySCF's r²SCAN with all electrons in 11 small molecules, the gradients at In, Ga and Zn were on average 10 to 12% too small with the usual potentials, and 2 to 4% with semicore ones, which free the next s and p shells. With either they were about 4% too small at O, and 3% too large at H. In four cells of amorphous InGaZnO₄, semicore potentials raised In's by 10%, Ga's by 9% and Zn's by 4%. No value here is corrected for that. In five defects' cells with the usual potentials, a cutoff of 600 eV or four k-points moved an element's in r²SCAN by under 1% on average. No larger cell was tried, and no second code has repeated a film.", "lab_check": "Against seven measured couplings of Zn, Ga and O in crystalline oxides and hydroxides, r²SCAN's median miss was 20%, which misses our bar of 15%, LAK's 20% and HSE06's 18%. r²SCAN's were 20 to 26% too small at three Ga, 43% at the one Zn, and up to 17% too large at three O. With semicore potentials, which we tried afterwards, its median miss was 18%. We found none at In or H, or in a film.", "series": "Quadrupole couplings: single H atoms in oxygen vacancies in amorphous In–Ga–Zn oxide (In:Ga:Zn = 1:4:1)", "cell": {"name": "cell 1, site 158", "atoms_with_no_defect": "In12 Ga48 Zn12 O102", "side_Å": 12.91, "film's_density_g/cm³": 5.53}, "charge": "−1", "hydrogen_is": "H on metal", "metals_about_the_vacant_site_in_the_perfect_film": "InGa2", "atoms_within_4_Å_of_the_defect_or_described_below,_by_their_numbers_in_this_cell,_xyz_in_Å": "the vacant site: 0.51 -0.24 1.19; H 173: 0.00 0.00 0.00; Ga 55: -1.42 -0.56 0.02; Ga 25: 2.18 0.03 1.04; In 1: 0.24 -0.37 2.94; O 141: 2.32 0.13 -0.91; O 115: -1.49 -1.35 2.21; O 113: -2.01 0.07 -1.71; O 132: -2.57 0.70 0.91; O 159: 0.34 -1.49 -2.38; O 82: -0.04 2.60 1.54; O 110: -1.72 -2.39 -0.31; Ga 19: -0.66 -0.06 -2.95; Ga 16: 2.14 -1.66 -1.50; O 85: 2.81 1.84 1.35; O 145: 1.55 1.12 3.79; Ga 45: 1.52 2.51 2.53; O 172: 1.26 -2.97 -0.50; O 83: 1.35 -1.85 3.93; O 146: 3.64 -0.50 2.17; O 134: -1.55 1.04 3.48; Ga 53: -1.78 2.09 1.90; Ga 26: 2.15 1.30 -2.33; Ga 49: -0.50 -3.02 -1.63; Ga 51: 3.07 -1.87 3.22; O 116: 0.70 1.11 -3.48; Ga 36: -3.09 -0.35 2.60; In 3: -3.20 1.72 -1.49", "about_this_form": ["A wider search in r²SCAN has since found a lower form at this site and charge.", "Its H is bonded as at charge +1, and metals nearby trap the two further electrons. Except in Ga-rich films with no In, such forms nearly always lie over their site's form at +1 in HSE06, even with the Fermi level at the conduction edge."], "nuclei": [{"nucleus": "²H of atom 173", "is": "an H on metal", "neighbours_(and_how_many_O_each_metal_has)": "Ga at 1.53 Å (4 O); nearest O at 2.50 and 2.63 Å", "C_Q_MHz": {"r²SCAN": 0.086, "LAK": 0.09, "HSE06": 0.087}, "η": {"r²SCAN": 0.03, "LAK": 0.03, "HSE06": 0.02}}, {"nucleus": "¹⁷O of atom 146", "is": "the most changed O within 4 Å", "neighbours_(and_how_many_O_each_metal_has)": "Ga at 1.82 Å (4 O), Zn at 1.90 Å (4 O), Ga at 1.92 Å (3 O)", "from_the_defect_Å": 3.29, "in_the_perfect_film": "Ga at 1.82 Å (4 O), Ga at 1.84 Å (4 O), Zn at 1.94 Å (4 O)", "moved_from_there_Å": 0.28, "in_the_perfect_film_in_r²SCAN": {"C_Q_MHz": 5.69, "η": 0.34}, "C_Q_MHz": {"r²SCAN": 4.58, "LAK": 4.32, "HSE06": 4.68}, "η": {"r²SCAN": 0.16, "LAK": 0.17, "HSE06": 0.1}}, {"nucleus": "⁷¹Ga of atom 55", "is": "the nearest metal to an H on metal", "neighbours": "O at 1.88, 1.92, 1.93 and 2.32 Å; H at 1.53 Å; nearest metal Ga at 3.08 Å", "from_the_defect_Å": 1.53, "in_the_perfect_film": "O at 1.87, 1.87, 1.95, 1.95 and 2.15 Å; nearest metal Ga at 3.06 Å", "moved_from_there_Å": 0.45, "in_the_perfect_film_in_r²SCAN": {"C_Q_MHz": 14.7, "η": 0.66}, "C_Q_MHz": {"r²SCAN": -25.4, "LAK": -25.6, "HSE06": -26.1}, "η": {"r²SCAN": 0.74, "LAK": 0.75, "HSE06": 0.75}}, {"nucleus": "⁷¹Ga of atom 25", "is": "a metal with a share of the trapped electrons", "neighbours": "O at 1.92, 1.94 and 1.96 Å; nearest metal In at 2.74 Å", "from_the_defect_Å": 1.7, "in_the_perfect_film": "O at 1.83, 1.84, 1.85 and 1.87 Å; nearest metal Ga at 3.00 Å", "moved_from_there_Å": 0.32, "s_electrons_gained_in_r²SCAN": 0.15, "in_the_perfect_film_in_r²SCAN": {"C_Q_MHz": 19.5, "η": 0.57}, "C_Q_MHz": {"r²SCAN": 23.9, "LAK": 24.7, "HSE06": 24.4}, "η": {"r²SCAN": 0.56, "LAK": 0.65, "HSE06": 0.59}}, {"nucleus": "¹¹⁵In of atom 1", "is": "a metal with a share of the trapped electrons", "neighbours": "O at 2.10, 2.12, 2.16 and 2.35 Å; nearest metal Ga at 2.74 Å", "from_the_defect_Å": 1.77, "in_the_perfect_film": "O at 2.07, 2.11, 2.12, 2.18, 2.25 and 2.33 Å; nearest metal Ga at 3.22 Å", "moved_from_there_Å": 0.52, "s_electrons_gained_in_r²SCAN": 0.1, "in_the_perfect_film_in_r²SCAN": {"C_Q_MHz": 213, "η": 0.4}, "C_Q_MHz": {"r²SCAN": -151, "LAK": -145, "HSE06": -154}, "η": {"r²SCAN": 0.53, "LAK": 0.57, "HSE06": 0.57}}], "other_atoms_within_4_Å": {"columns": "the atom (and its neighbours), its distance from the defect in Å, C_Q in MHz in the perfect film in r²SCAN, the same here in r²SCAN, LAK and HSE06, and η here in r²SCAN", "rows": ["O 141 (Ga3) 2.50 5.79 5.85 5.50 6.07 0.84", "O 115 (In2Ga2) 2.50 2.33 3.26 3.01 3.39 0.64", "O 113 (InGa2) 2.63 5.30 4.43 4.06 4.67 0.81", "O 132 (Ga3, was InGa3) 2.81 -2.14 -2.93 -2.83 -3.01 0.97", "O 159 (Ga3) 2.83 4.90 5.07 4.75 5.24 0.66", "O 82 (Ga2Zn) 2.91 4.84 -4.96 -4.73 -5.15 0.96", "O 110 (InGa2) 2.96 5.88 5.49 5.08 5.74 0.21", "Ga 19 (4 O) 3.03 14.3 17.9 17.9 18.7 0.76", "Ga 16 (5 O) 3.09 -19.1 -18.7 -18.8 -19.5 0.14", "O 85 (Ga3Zn) 3.11 3.20 2.47 2.31 2.58 0.86", "O 145 (InGa2) 3.11 3.87 3.96 3.75 4.04 0.15", "Ga 45 (4 O) 3.22 -15.0 -13.0 -13.1 -13.5 0.45", "O 172 (Ga3) 3.27 4.50 4.60 4.32 4.79 0.48", "O 83 (InGa2) 3.29 4.90 4.99 4.58 5.22 0.55", "O 134 (InGa3, was InGa2) 3.33 3.84 2.80 2.71 2.88 0.82", "Ga 53 (4 O) 3.33 16.4 18.2 18.3 18.7 0.56", "Ga 26 (4 O) 3.43 9.2 8.8 8.8 9.1 0.49", "Ga 49 (5 O) 3.46 -13.9 -17.9 -18.0 -18.5 0.45", "Ga 51 (4 O) 3.65 18.4 21.5 21.5 22.0 0.08", "O 116 (Ga3) 3.72 6.30 6.52 6.12 6.73 0.22", "Ga 36 (6 O, was 5 O) 3.87 -12.7 -12.9 -13.0 -13.4 0.93", "In 3 (4 O, was 5 O) 3.93 290 320 317 335 0.46"]}, "run_times": ["r²SCAN ground state, with core levels and field gradients, in VASP, 2 runs (174 atoms): 453 to 576 s each on 16 vCPUs (AMD EPYC).", "LAK ground state, with core levels and field gradients, in VASP (174 atoms): 695 s on 16 vCPUs (Intel Xeon).", "HSE06 ground state, with core levels and field gradients, in VASP (174 atoms): 3,287 s on 16 vCPUs (AMD EPYC)."]}